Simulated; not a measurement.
{"formula": "FrNaPbF6", "space_group": "P312", "property": "electric field gradients and quadrupole couplings", "method": {"name": "r²SCAN", "program": "dft", "known_error": "In our tests on 74 crystals, 83 quadrupole couplings of various elements lay typically 10% from the measured ones, and within 25% four times in five, though small ones can be far off."}, "notes": ["The gradients are for atoms at rest. Vzz is the tensor's principal value of largest size. A coupling is the size of eQVzz/h, for the isotope's tabulated quadrupole moment Q (Stone, IAEA, INDC(NDS)-0833, 2021).", "Spin–orbit coupling is left out, which can move the gradients at and beside Pb. In our tests it moved some heavy elements' by next to nothing, and Bi's in Bi₂Se₃ by over half.", "We haven't compared a gradient at Fr and Pb with measurement, so the known error doesn't cover it.", "The remaining notes are on the crystal's structure and ground state.", "Nearly all the compounds of Fr from which the hull is built are copies of like elements' compounds, so a missing competing phase is likelier than usual.", "The gap of a halide in r²SCAN is typically 25 to 35% too narrow, by our tests.", "With spin–orbit coupling a gap in r²SCAN is usually too narrow, so it needn't be nearer the real one than the gap without."], "structure": {"cell": {"a": 5.938, "c": 6.505}, "sites": [["Fr", "1a", 0, 0, 0], ["Na", "1d", "1/3", "2/3", 0.5], ["Pb", "1f", "2/3", "1/3", 0.5], ["F", "6l", 0.3981, 0.0285, 0.6815]], "relaxed_in": "r²SCAN", "starting_structure": "a guess, made by putting other elements into another crystal's structure, with its cell estimated from like compounds, by learned potentials and a fit to DFT's volumes"}, "values": {"sites": {"Fr": {"Vzz_1e21_V_per_m2": -13.3, "asymmetry": 0.0}, "Na": {"Vzz_1e21_V_per_m2": 0.38, "asymmetry": 0.0, "Vzz_axis": "along c", "isotope": "23Na", "quadrupole_coupling_size_MHz": 0.957, "highest_NQR_line_MHz": 0.478}, "Pb": {"Vzz_1e21_V_per_m2": 2.38, "asymmetry": 0.0}, "F": {"Vzz_1e21_V_per_m2": 13.0, "asymmetry": 0.04}}}, "ground_state": {"method": "r²SCAN", "program": "dft", "energy_above_hull_meV_per_atom": 23, "magnetic_order": "none"}, "run_times": {"this_property": ["r²SCAN single point with electric field gradients (9 atoms, 294 k-points): 31 s on 4 vCPUs (Intel Xeon)."]}}